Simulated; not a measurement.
{"formula": "Sr3Ga3Al", "space_group": "C2/m", "property": "surface energy and work function", "of": {"face": "(0 0 1)", "terminations": ["SrGa, with Sr at 2.20 Å beneath it as cut", "SrGa, with SrGa at 2.24 Å, SrGa at 4.45 Å and Sr at 6.65 Å beneath it as cut"]}, "method": {"name": "r²SCAN on a slab", "program": "dft", "known_error": "In our r²SCAN tests, work functions were 0.2 eV too low on average and up to 0.7 (37 faces of 16 crystals), and five elements' mean surface energies within 21% of measurement; compounds' are untested."}, "notes": ["The surface stress is rough: in our test on one face of a metal, it went from 0.8 to 1.9 N/m with the mesh and the thickness.", "The cut breaks 14.7 Sr–Ga (3.38 to 3.39 Å), 11.1 Sr–Sr (3.89 to 4.09 Å) and 3.7 Ga–Ga (2.61 Å) bonds per nm², for the two new faces together.", "The slab's two sides differ, so its energy and stress are their means, and any pair of numbers is in the order of the terminations.", "The slab is bare and stoichiometric. A learned potential (PET-OMat) chose its cut and starting positions, from which r²SCAN relaxed it, with its middle held. A reconstruction may have been missed, and no other thickness was tried."], "values": {"mean_surface_energy_J_per_m2": 0.74, "work_function_eV": [2.7, 2.83], "mean_tensile_surface_stress_averaged_over_directions_N_per_m": 0.7, "outer_atoms_move_out_from_slab_middle_A": [{"Sr": 0.11, "Ga": -0.23}, {"Ga": -0.14, "Sr": 0.2}]}, "structure": {"cell": {"a": 11.397, "b": 4.762, "c": 15.466, "beta": 111.15}, "sites": [["Sr", "4i", 0.0333, 0, 0.3838], ["Sr", "4i", 0.1058, 0, 0.9215], ["Sr", "4i", 0.2501, 0, 0.2306], ["Ga", "4i", 0.3651, 0, 0.4647], ["Ga", "4i", 0.405, 0, 0.9234], ["Ga", "4i", 0.4471, 0, 0.7683], ["Al", "4i", 0.2598, 0, 0.6016]], "relaxed_in": "r²SCAN", "starting_structure": "a calculated one from the Alexandria database", "slab": {"atoms": 14, "thickness_A": 14.4, "surface_cell": {"a": 4.76, "b": 6.18, "gamma": 67.3}}}, "ground_state": {"method": "r²SCAN", "program": "dft", "energy_above_hull_meV_per_atom": 27, "magnetic_order": "none"}, "notes_on_the_results": {"notes": ["Another cut of this face gives 0.69 J/m², as the mean of its two sides.", "Another cut of this face gives 0.77 J/m²."]}, "run_times": {"this_property": ["The learned potential PET-OMat, first guess at the structure, which DFT may not use (14 atoms): 8 s on 4 vCPUs (Intel Xeon).", "The learned potential PET-OMat, screening and relaxations of candidate slabs, 3 runs (at most 112 atoms): from 37 s (1 face) to 6.2 min (16 faces) on 16 vCPUs, summing to 7.6 min.", "r²SCAN relaxation in a fixed cell, 5 runs (cell with vacuum): from 11 s (14 atoms, 64 k-points, 5 steps) to 84 s (70 atoms, 12 k-points, 6 steps) on 16 vCPUs, summing to 2.8 min.", "r²SCAN single point, 8 runs: from 11 s (14 atoms, 144 k-points, cell with vacuum) to 75 s (14 atoms, 560 k-points) on 16 vCPUs, summing to 4.2 min.", "Together these used 3.9 vCPU-hours.", "These runs were for 5 cuts of its faces together."]}}